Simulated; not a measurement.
{"formula": "Rb4Mg3SnCl12", "space_group": "Im-3m", "property": "refractive index and optical absorption", "method": {"name": "r²SCAN+rVV10 by independent particles, moved to HSE06's gap, without excitons, local fields, phonons or spin–orbit coupling", "program": "dft", "known_error": "In our tests on 54 crystals with direct gaps over 1.2 eV, it missed the refractive index measured below the gap by 3% on average, while Abbe numbers were about a quarter too high, and absorption near the edge was often only half the measured."}, "notes": ["The onsets rest on HSE06's gap, which is too narrow in such halides, and leave out excitons, which lower a real edge and so take back part of that error. In our tests on five, that gap lay from 1.5 eV under the measured edge of absorption to 0.3 above it.", "The remaining notes are on the crystal's structure and ground state.", "The gap of a halide in r²SCAN+rVV10 is typically 25 to 35% too narrow, by our tests.", "With spin–orbit coupling a gap in r²SCAN+rVV10 is usually too narrow, so it needn't be nearer the real one than the gap without."], "caution": "Some of these results are doubtful; see the notes after them.", "values": {"refractive_index_at_long_wavelengths": 1.76, "electronic_permittivity": 3.08, "refractive_index_at_589_nm": 1.79, "abbe_number": 28, "onset_of_direct_absorption_at_1_per_μm_eV": 4.78, "onset_above_band_gap_eV": 0.17, "onset_of_direct_absorption_at_10_per_μm_eV": 4.78, "direct_absorption_at_589_nm_per_μm": 0, "efficiency_of_an_ideal_solar_cell_0.5_μm_thick_by_direct_absorption_percent": 0.0}, "structure": {"cell": {"a": 10.226}, "sites": [["Rb", "8c", 0.25, 0.25, 0.25], ["Mg", "6b", 0, 0.5, 0.5], ["Sn", "2a", 0, 0, 0], ["Cl", "12d", 0.25, 0, 0.5], ["Cl", "12e", 0.2654, 0, 0]], "relaxed_in": "r²SCAN+rVV10", "starting_structure": "a calculated one from the Alexandria database"}, "ground_state": {"method": "r²SCAN+rVV10", "program": "dft", "energy_above_hull_meV_per_atom": 33, "magnetic_order": "none"}, "notes_on_the_results": {"notes": ["Every transition is moved up by 0.51 eV, which makes the least direct gap 4.78 eV, as in HSE06. The band gap in HSE06 is 4.61 eV, and without phonons nothing is absorbed between the two. The calculated cell is nearly 4 copies of a smaller one, whose bands it folds together, so the least direct gap here may be an indirect gap of that smaller cell.", "The transition across r²SCAN+rVV10's least direct gap, at N in this cell's folded zone, is allowed: its Kane energy 2|p|²/m is 2.44 eV, as a mean over polarisations.", "Up to 12 eV, the mean ε₂, smoothed by 0.1 eV, has peaks of 3.8 at 4.9 eV, 1.5 at 6.3 eV, 2.1 at 7.4 eV and 5.2 at 10.2 eV.", "Spin–orbit coupling, which is left out, narrows the band gap by 0.17 eV, and may move the onsets by as much."]}, "run_times": {"this_property": ["HSE06 single point with band energies (20 atoms, 3×3×3 k-mesh, bands at 4 k-points): 32 s on 16 vCPUs (Intel Xeon).", "r²SCAN+rVV10 single point with independent-particle optics (20 atoms, 32 k-points, 178 bands, k·p interpolation between the k-points): 68 s on 4 vCPUs (Intel Xeon).", "r²SCAN+rVV10 single point with independent-particle optics (20 atoms, 32 k-points, 1 k-point for the optics, 48 empty bands): 50 s on 4 vCPUs (Intel Xeon).", "Together these used 16 vCPU-minutes."]}}